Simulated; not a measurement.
{"formula": "ScRh2Si2", "space_group": "I4/mmm", "property": "surface energy and work function", "of": {"face": "(1 0 3)", "termination": "Rh, with Si at 0.27 Å beneath it as cut"}, "method": {"name": "r²SCAN on a slab", "program": "dft", "known_error": "In our r²SCAN tests, work functions were 0.2 eV too low on average and up to 0.7 (37 faces of 16 crystals), and five elements' mean surface energies within 21% of measurement; compounds' are untested."}, "notes": ["The surface stress is rough: in our test on one face of a metal, it went from 0.8 to 1.9 N/m with the mesh and the thickness.", "The slab is bare and stoichiometric. A learned potential (PET-OMat) chose its cut and starting positions, from which r²SCAN relaxed it. A reconstruction may have been missed, and no other thickness was tried."], "structure": {"cell": {"a": 3.968, "c": 9.773}, "sites": [["Sc", "2a", 0, 0, 0], ["Rh", "4d", 0, 0.5, 0.25], ["Si", "4e", 0, 0, 0.3803]], "relaxed_in": "r²SCAN", "starting_structure": "a calculated one, made by putting other elements into a structure from the Materials Project or the Crystallography Open Database and relaxing it with the learned potential PET-OMat", "slab": {"atoms": 30, "thickness_A": 15.1, "surface_cell": {"a": 3.97, "b": 7.95, "gamma": 104.4}}}, "values": {"surface_energy_J_per_m2": 1.78, "work_function_eV": 4.5, "tensile_surface_stress_averaged_over_directions_N_per_m": 0.6, "outer_atoms_move_out_from_slab_middle_A": {"Rh": -0.17}}, "ground_state": {"method": "r²SCAN", "program": "dft", "energy_above_hull_meV_per_atom": 0, "magnetic_order": "none"}, "notes_on_the_results": {"notes": ["The cut breaks 19.6 Sc–Rh (3.15 Å), 13.1 Sc–Si (3.04 Å), 6.5 Rh–Rh (2.81 Å), 6.5 Rh–Si (2.36 Å) and 3.3 Si–Si (2.34 Å) bonds per nm², for the two new faces together."]}, "run_times": {"this_property": ["The learned potential PET-OMat, first guess at the structure, which DFT may not use (5 atoms): 10 s on 4 vCPUs (AMD EPYC).", "The learned potential PET-OMat, screening and relaxations of candidate slabs, 3 runs (at most 112 atoms): from 40 s (1 face) to 2.5 min (13 faces) on 16 vCPUs (AMD EPYC), summing to 3.9 min.", "r²SCAN relaxation in a fixed cell, 5 runs (cell with vacuum): from 17 s (15 atoms, 100 k-points, 5 steps) to 97 s (30 atoms, 50 k-points, 5 steps) on 16 vCPUs (Intel Xeon), summing to 4.3 min.", "r²SCAN single point, 4 runs: from 15 s (5 atoms, 14×14×14 k-mesh) to 59 s (5 atoms, 2,548 k-points) on 4 vCPUs (Intel Xeon), summing to 2.8 min.", "r²SCAN single point, 6 runs: from 16 s (10 atoms, 1,372 k-points) to 1.8 min (40 atoms, 84 k-points, cell with vacuum) on 16 vCPUs (Intel Xeon), summing to 5.5 min.", "Together these used 3.8 vCPU-hours.", "These runs were for 5 cuts of its faces together."]}}